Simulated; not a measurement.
{"formula": "Ag2MgSnTe4", "space_group": "I-4", "property": "surface energy and band edges", "of": {"face": "(1 0 3)", "terminations": ["half a plane of Te, with Sn at 0.45 Å, Te at 0.91 Å and Mg at 1.34 Å beneath it as cut", "half a plane of Te, with Ag at 0.43 Å, Te at 0.87 Å, Ag at 1.32 Å, Te at 1.77 Å and Mg at 2.20 Å beneath it as cut"]}, "method": {"name": "r²SCAN+rVV10 on a slab", "program": "dft"}, "notes": ["The cut leaves half of one plane on each side, and a face that ends in a whole plane can have very different values.", "The cut breaks 4.0 Ag–Te (2.76 to 2.79 Å), 2.0 Mg–Te (2.78 Å) and 2.0 Sn–Te (2.78 Å) bonds per nm², for the two new faces together.", "The slab's two sides differ, so its energy and stress are their means, and any pair of numbers is in the order of the terminations.", "The slab is bare and stoichiometric. A learned potential (PET-OMat) chose its cut.", "The values leave out spin–orbit coupling.", "The remaining notes are on the crystal's structure and ground state.", "r²SCAN+rVV10 puts Cu's and Ag's filled d levels too high, so such a compound's gap is typically 0.6 to 1.1 eV too narrow, and can close.", "With spin–orbit coupling a gap in r²SCAN+rVV10 is usually too narrow, so it needn't be nearer the real one than the gap without."], "caution": "Some of these results are doubtful; see the notes after them.", "structure": {"cell": {"a": 6.453, "c": 12.691}, "sites": [["Ag", "2a", 0, 0, 0], ["Ag", "2c", 0, 0.5, 0.25], ["Mg", "2b", 0, 0, 0.5], ["Sn", "2d", 0, 0.5, 0.75], ["Te", "8g", 0.2481, 0.2499, 0.8759]], "relaxed_in": "r²SCAN+rVV10", "starting_structure": "a calculated one from the Alexandria database", "slab": {"atoms": 80, "thickness_A": 17.7, "surface_cell": {"a": 12.02, "b": 12.91, "gamma": 74.4}}}, "values": {"mean_surface_energy_J_per_m2": null, "ionisation_energy_eV": null, "electron_affinity_eV": null}, "ground_state": {"method": "r²SCAN+rVV10", "program": "dft", "energy_above_hull_meV_per_atom": 35, "magnetic_order": "none"}, "notes_on_the_results": {"notes": ["As cut, the slab has an electric field inside, from a polar cut or from charge that passes between its sides, and it wasn't relaxed. Another termination of this face needn't have one. Such a field tilts a slab's levels, and makes its energy depend on its thickness. So its figures are unreliable, and none is given as a value."], "on_the_method": {"known_error": "None applies, since it gives no value."}}, "run_times": {"this_property": ["The learned potential PET-OMat, first guess at the structure, which DFT may not use (8 atoms): 8 s on 4 vCPUs (AMD EPYC).", "The learned potential PET-OMat, screening and relaxations of candidate slabs, 5 runs (at most 128 atoms): from 32 s (1 face) to 4.8 min (14 faces) on 16 vCPUs, summing to 8.6 min.", "r²SCAN+rVV10 single point, 36 runs: from 21 s (24 atoms, 9 k-points, cell with vacuum) to 6.3 min (80 atoms, 25 k-points, cell with vacuum) on 16 vCPUs (AMD EPYC), summing to 61 min.", "r²SCAN+rVV10 single point, 4 runs (8 atoms): from 28 s (128 k-points) to 36 s (120 k-points) on 4 vCPUs (AMD EPYC), summing to 2.1 min.", "r²SCAN+rVV10 relaxation in a fixed cell, 5 runs (cell with vacuum): from 46 s (24 atoms, 8 k-points, 6 steps) to 3.0 min (40 atoms, 25 k-points, 6 steps) on 16 vCPUs (AMD EPYC), summing to 7.5 min.", "HSE06 single point with band energies (8 atoms, 75 k-points, bands at 2 k-points): 39 s on 16 vCPUs (AMD EPYC).", "HSE06 single point, 3 runs: from 71 s (8 atoms, 75 k-points) to 15 min (24 atoms, 9 k-points, cell with vacuum) on 16 vCPUs (AMD EPYC), summing to 31 min.", "r²SCAN+rVV10 single point with band energies (8 atoms, 75 k-points, bands at 1 k-point): 15 s on 4 vCPUs (AMD EPYC).", "r²SCAN+rVV10 single point with band energies (40 atoms, 15 k-points, bands at 17 k-points, cell with vacuum): 1.9 min on 16 vCPUs (AMD EPYC).", "Together these used 30 vCPU-hours.", "These runs were for 9 cuts of its faces together."]}}